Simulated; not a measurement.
{"formula": "K4ZnCl6", "space_group": "R-3c", "property": "band gap", "method": {"name": "HSE06, without phonons or spin–orbit coupling, but for the values that name the coupling", "program": "dft"}, "notes": ["Coordinates of k are in the reciprocal axes of the conventional cell."], "values": {"band_gap_eV": 5.76, "gap_type": "indirect", "valence_top_at": "zone-boundary point k = (0, 0.5, 1)", "conduction_bottom_at": "Γ", "least_direct_gap_eV": 5.82, "least_direct_gap_at": "Γ", "band_gap_with_spin_orbit_eV": 5.75}, "structure": {"cell": {"a": 11.779, "c": 14.671}, "sites": [["K", "6a", 0, 0, 0.25], ["K", "18e", 0.3748, 0, 0.25], ["Zn", "6b", 0, 0, 0], ["Cl", "36f", 0.0293, 0.1861, 0.402]], "relaxed_in": "r²SCAN+rVV10", "starting_structure": "a guess, made by putting other elements into another crystal's structure, and relaxing or resizing it with learned potentials"}, "ground_state": {"method": "r²SCAN+rVV10", "program": "dft", "energy_above_hull_meV_per_atom": 17, "band_gap_eV": 4.88, "magnetic_order": "none"}, "notes_on_the_results": {"notes": ["The gap with spin–orbit coupling is HSE06's, less the 0.01 eV that the coupling takes from the gap in r²SCAN on this structure."], "on_the_method": {"known_error": "In our tests on ten ionic halides to which it gave 4 to 6 eV, HSE06 was 1.1 to 2.6 eV narrower than the measured band gap."}}, "run_times": {"this_property": ["HSE06 single point with band energies (22 atoms, 3×3×3 k-mesh, bands at 3 k-points): 46 s on 16 vCPUs (Intel Xeon).", "r²SCAN single point, 2 runs (22 atoms): 5 s (3×3×3 k-mesh) and 10 s (80 k-points) on 4 vCPUs (AMD EPYC).", "r²SCAN single point with band energies (22 atoms, 3×3×3 k-mesh, bands at 27 k-points): 11 s on 16 vCPUs (Intel Xeon).", "r²SCAN single point with band energies (22 atoms, 3×3×3 k-mesh, bands at 9 k-points): 8 s on 4 vCPUs (AMD EPYC).", "r²SCAN+SOC single point with band energies (22 atoms, 3×3×3 k-mesh, with a search for the band edges over many further k-points): 11 s on 16 vCPUs (AMD EPYC).", "Together these used 20 vCPU-minutes.", "Of these, the runs added for a study of the band edges with spin–orbit coupling (methods run: r²SCAN, r²SCAN+SOC) used 7.4 vCPU-minutes.", "A calculation may also rest on runs that weren't added for it."]}}